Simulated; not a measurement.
{"formula": "CsTi2(PO3F)2(PO4)F2", "space_group": "P2/c", "property": "band gap under pressure", "method": {"name": "r²SCAN, from cells of slightly less and more volume with the shape and atoms relaxed, at 0 K", "program": "dft", "known_error": "In our tests of r²SCAN on nine mostly stiff crystals without moments, the gap's dE/d ln V was on average 1.0 eV from the measured one and its dE/dP 7 meV per GPa, though a soft crystal's error per GPa can be many times that."}, "notes": ["The remaining notes are on the crystal's structure and ground state.", "In a wide-gap oxide of Ti, V, Nb, Ta, Mo or W, the gap in r²SCAN is typically 0 to 15% below the measured edge of absorption, by our tests."], "caution": "Some of these results are doubtful; see the notes after them.", "structure": {"cell": {"a": 8.579, "b": 8.425, "c": 8.795, "beta": 93.87}, "sites": [["Cs", "2e", 0, 0.1001, 0.25], ["Ti", "4g", 0.3403, 0.2451, 0.9618], ["P", "2f", 0.5, 0.0404, 0.25], ["P", "4g", 0.3057, 0.3929, 0.5996], ["O", "4g", 0.2702, 0.4345, 0.0654], ["O", "4g", 0.3068, 0.3586, 0.7677], ["O", "4g", 0.4073, 0.0616, 0.8556], ["O", "4g", 0.3818, 0.1435, 0.1561], ["O", "4g", 0.4434, 0.3284, 0.5218], ["F", "4g", 0.1404, 0.1682, 0.9486], ["F", "4g", 0.1623, 0.3001, 0.5257]], "relaxed_in": "r²SCAN", "starting_structure": "a calculated one from the Materials Project"}, "values": {"gap_slope_with_pressure_meV_per_GPa": 87.9, "gap_slope_with_log_volume_eV": -2.01, "least_direct_gap_slope_with_log_volume_eV": -2.02, "hydrostatic_bulk_modulus_GPa": 22.9}, "ground_state": {"method": "r²SCAN", "program": "dft", "energy_above_hull_meV_per_atom": 0, "band_gap_eV": 3.36, "magnetic_order": "none"}, "notes_on_the_results": {"notes": ["With 2% less and more volume (steps of 0.02 in ln V), and the shape and atoms relaxed, the pressure changes by +0.51 and −0.40 GPa, which is a bulk modulus of 22.9 GPa. Each 1% of volume changes a by 0.69%, b by 0.16% and c by 0.15%, and the angles too.", "The r²SCAN gap changes by +41 meV when squeezed and by −39 meV when stretched, so dE/d ln V is −2.01 eV and dE/dP is 87.9 meV per GPa.", "The gap stays direct, so the least direct gap has nearly the same slope.", "Its elastic constants didn't settle whether the structure is mechanically stable, and these results are for it with its symmetry kept."]}, "run_times": {"this_property": ["r²SCAN relaxation in a fixed cell, 9 runs (40 atoms, 72 k-points): from 22 s (3 steps) to 2.3 min (7 steps) on 16 vCPUs, summing to 11 min.", "r²SCAN single point with band energies, 3 runs (40 atoms, 3×3×3 k-mesh, bands at 45 k-points): 15 to 38 s each on 16 vCPUs, summing to 89 s.", "Together these used 3.2 vCPU-hours."]}}